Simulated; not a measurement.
{"title": "Sb in place of Ge, by its depth in H-covered Ge(111)", "sort": "surface segregation", "process": "epitaxy on Ge from the vapour, or its doping, pretreatment or contamination", "equation": "Sb (deep) + Ge (shallow) → Sb (shallow) + Ge (deep)", "surface": "H-covered Ge(111): unreconstructed. Each dangling bond bears H.", "series": [{"series": "surface segregation, as the dopant changes (crystal: Ge; face: (111); cover: H)", "what_changes": "the dopant", "here": "Sb"}, {"series": "surface segregation, as the crystal changes (dopant: Sb; face: (111); cover: H)", "what_changes": "the crystal", "here": "Ge"}, {"series": "surface segregation, as the face changes (dopant: Sb; crystal: Ge; cover: H)", "what_changes": "the face", "here": "(111)"}], "method": {"slab": "The slab has 12 atomic layers, and was built at the bulk's r²SCAN+rVV10 lattice constants. Its lowest two layers are held, as is the underside's ending of H. The top's reconstruction and cover were chosen, and weren't tested against others. The dopant was relaxed from the lattice's sites. No other form, such as an interstitial, was searched for. For this record DFT relaxed all but the 27 held atoms of the slab's 126 (Ge₁₀₇SbH₁₈), in a periodic cell of 12.00 by 12.00 Å at 120° (1.25 nm²) that is 32.5 Å high.", "dft": "Plane-wave PAW DFT in our DFT code, with a cutoff of 510 eV (around which the plane waves fade out), a 2×2 mesh of k-points shifted from Γ by 0.5 and 0.5 of a step, Gaussian smearing of 0.02 eV and a dipole correction. Each gas is one molecule in a box, at the same cutoff. Structures were converged on r²SCAN+rVV10's own forces, to 0.03 eV/Å unless a doubt says otherwise, by our optimiser, in which a learned potential only chooses the next point. Each energy is then a single point with a search for lower electronic states, magnetic ones included. The values in HSE06-D3(BJ), rev-vdW-DF2 and RPBE are such single points on r²SCAN+rVV10's structures, and not those methods' own minima or saddles. RPBE has no dispersion term, so can put a state that dispersion binds, as it does a large adsorbed molecule, far too high.", "search": "Each slab was relaxed by DFT from the built lattice, with no search for rebuilt forms, so a lower form may exist."}, "known_errors": ["This sort of step missed our check against measurements. Against 6 measured segregation enthalpies on Si(001) and Ge(001), r²SCAN+rVV10 was off by 0.29 eV on average (53% of their mean size), and too low in 4. On the same structures the error was 0.30 eV (53%) in HSE06-D3(BJ), 0.26 eV (47%) in rev-vdW-DF2, 0.28 eV (51%) in RPBE. Of 9 differences over 0.3 eV between those cases, r²SCAN+rVV10 had the right sign in 8, and was off by 0.39 eV (72%) on average. The references are all one laboratory's, from growth that may not have reached equilibrium, and no compound was checked.", "On our structures, mostly of non-metals, VASP's single points repeated 133 of r²SCAN+rVV10's barriers to 0.008 eV on average (1% of their mean size), and 159 reaction energies to 0.012 eV (1%). A finer k-mesh moved such values by under 0.01 eV on average (under 1%), and by 0.17 eV at most.", "Segregation energies can depend more on the k-mesh than that average, where the dopant gives a carrier. A dopant can also give its carrier to the surface's own states, and its energy then needn't have levelled off by the deep reference's layer.", "Energies are electronic ones, extrapolated to no smearing, with no zero-point, thermal or entropy terms and no spin–orbit coupling. They hold for this slab and coverage, and the slab's size wasn't varied for this case."], "values": [{"quantity": "segregation energy to the top atomic layer", "definition": "The neutral slab's energy with the Sb atom there, less that with it in the eighth atomic layer, so it's negative where the shallower site is favoured. There is one Sb atom to 125 Å² of the face, so neither state is the dilute bulk's. In a covered site the Sb atom starts bonded to that site's H.", "eV": {"r²SCAN+rVV10": 0.33, "HSE06-D3(BJ)": 0.34, "rev-vdW-DF2": 0.37, "RPBE": 0.43}, "agreement": "The slab's 3 methods with dispersion agree on the sign, and span 0.04 eV, or 12% of r²SCAN+rVV10's value. RPBE, without dispersion, has the same sign as r²SCAN+rVV10."}, {"quantity": "segregation energy to the second atomic layer", "definition": "As for the value before, at this site.", "eV": {"r²SCAN+rVV10": 0.12, "HSE06-D3(BJ)": 0.14, "rev-vdW-DF2": 0.15, "RPBE": 0.18}, "agreement": "The slab's 3 methods with dispersion agree on the sign, and span 0.03 eV, or 25% of r²SCAN+rVV10's value. RPBE, without dispersion, has the same sign as r²SCAN+rVV10."}, {"quantity": "segregation energy to the third atomic layer", "definition": "As for the value before, at this site.", "eV": {"r²SCAN+rVV10": 0.05, "HSE06-D3(BJ)": 0.07, "rev-vdW-DF2": 0.02, "RPBE": 0.0}, "agreement": "The slab's 3 methods with dispersion agree on the sign, and span 0.05 eV."}, {"quantity": "segregation energy to the fourth atomic layer", "definition": "As for the value before, at this site.", "eV": {"r²SCAN+rVV10": 0.04, "HSE06-D3(BJ)": 0.04, "rev-vdW-DF2": 0.03, "RPBE": 0.03}, "agreement": "The slab's 3 methods with dispersion agree on the sign, and span 0.01 eV."}, {"quantity": "segregation energy to the top atomic layer, with that site's H gone to the gas as ½ H₂", "definition": "The energy of the slab with a bare Sb atom in its top layer and of half a H₂ molecule, less that of the wholly covered slab with the Sb atom in the eighth atomic layer.", "eV": {"r²SCAN+rVV10": -1.28, "HSE06-D3(BJ)": -1.31, "rev-vdW-DF2": -1.08, "RPBE": -1.2}, "agreement": "The slab's 3 methods with dispersion agree on the sign, and span 0.23 eV, or 18% of r²SCAN+rVV10's value. RPBE, without dispersion, has the same sign as r²SCAN+rVV10."}], "notes": ["In HSE06-D3(BJ) the total moment of 5 of the states doesn't fit the number of electrons, since levels are partly filled over the k-points. A state with a gap may lie lower in that method."], "states": {"about": "All of these are r²SCAN+rVV10's, unless a key names another method. An atom's number is its place in the cell, and a bonded neighbour is any atom within about 1.3 times the sum of the covalent radii, which at a saddle can be a mere contact. Bader's charges are left out where their basins were doubtful, and on a slab with covalent bonds between like atoms, where their signs can mislead. Löwdin's are on another scale, and are too positive by the electrons that their orbitals miss, as their mean shows. A slab's gap and edges are those of the whole thin slab at its k-points, surface states and underside included, so they aren't the material's own. Those points omit Γ, so they can overstate even the slab's gap, and serve only to compare states. Where a molecule has no bound empty level, its LUMO is a state of its box. The dipole is the whole cell's, and is positive where its positive end is on top.", "each": [{"state": "Sb in the top atomic layer", "formula": "Ge₁₀₇SbH₁₈", "forms_relaxed_by_dft": 1, "bonded_neighbours_Å": {"Sb5": "H125 1.71, Ge18 2.62, Ge14 2.62, Ge17 2.63"}, "loewdin_charges_e": {"Sb5": 0.45, "mean of all atoms": 0.03}, "gap_eV": {"r²SCAN+rVV10": 0.0, "HSE06-D3(BJ)": 0.0}, "dipole_e_Å": 0.31, "positions_Å": "Sb5 2.00 5.77 24.66; Ge14 1.97 3.29 23.83; Ge17 -0.16 7.02 23.83; Ge18 4.14 7.05 23.83; H125 1.97 5.79 26.37"}, {"state": "Sb in the second atomic layer", "formula": "Ge₁₀₇SbH₁₈", "forms_relaxed_by_dft": 1, "bonded_neighbours_Å": {"Sb14": "Ge1 2.61, Ge5 2.61, Ge2 2.62, Ge23 2.64"}, "loewdin_charges_e": {"Sb14": 0.36, "mean of all atoms": 0.03}, "gap_eV": {"r²SCAN+rVV10": 0.0, "HSE06-D3(BJ)": 0.0}, "dipole_e_Å": 0.28, "positions_Å": "Ge1 -0.18 2.22 24.74; Ge2 4.12 2.24 24.74; Ge5 1.99 5.97 24.74; Sb14 1.96 3.49 23.93; Ge23 1.98 3.48 21.29"}, {"state": "Sb in the third atomic layer", "formula": "Ge₁₀₇SbH₁₈", "forms_relaxed_by_dft": 1, "bonded_neighbours_Å": {"Sb23": "Ge32 2.63, Ge28 2.63, Ge31 2.63, Ge14 2.64"}, "loewdin_charges_e": {"Sb23": 0.36, "mean of all atoms": 0.03}, "gap_eV": {"r²SCAN+rVV10": 0.0, "HSE06-D3(BJ)": 0.0}, "dipole_e_Å": 0.22, "positions_Å": "Ge14 1.92 3.51 24.16; Sb23 1.95 3.49 21.52; Ge28 1.95 1.04 20.58; Ge31 -0.18 4.72 20.59; Ge32 4.08 4.73 20.58"}, {"state": "Sb in the fourth atomic layer", "formula": "Ge₁₀₇SbH₁₈", "forms_relaxed_by_dft": 1, "bonded_neighbours_Å": {"Sb31": "Ge22 2.62, Ge26 2.62, Ge23 2.63, Ge40 2.64"}, "loewdin_charges_e": {"Sb31": 0.36, "mean of all atoms": 0.03}, "gap_eV": {"r²SCAN+rVV10": 0.0, "HSE06-D3(BJ)": 0.0}, "dipole_e_Å": 0.18, "positions_Å": "Ge22 -2.17 3.40 21.53; Ge23 2.10 3.41 21.53; Ge26 -0.03 7.11 21.53; Sb31 -0.04 4.64 20.64; Ge40 -0.02 4.63 18.00"}, {"state": "Sb in the eighth atomic layer", "formula": "Ge₁₀₇SbH₁₈", "forms_relaxed_by_dft": 1, "bonded_neighbours_Å": {"Sb68": "Ge59 2.62, Ge55 2.62, Ge77 2.63, Ge56 2.63"}, "loewdin_charges_e": {"Sb68": 0.36, "mean of all atoms": 0.03}, "gap_eV": {"r²SCAN+rVV10": 0.0, "HSE06-D3(BJ)": 0.0}, "dipole_e_Å": -0.07, "positions_Å": "Ge55 -0.16 2.23 14.99; Ge56 4.12 2.24 14.99; Ge59 1.99 5.95 14.99; Sb68 1.97 3.48 14.11; Ge77 2.00 3.47 11.48"}, {"state": "Sb in the top atomic layer, without that site's H", "formula": "Ge₁₀₇SbH₁₇", "forms_relaxed_by_dft": 1, "bonded_neighbours_Å": {"Sb5": "Ge14 2.64, Ge18 2.64, Ge17 2.64"}, "loewdin_charges_e": {"Sb5": 0.17, "mean of all atoms": 0.03}, "gap_eV": {"r²SCAN+rVV10": 1.1, "HSE06-D3(BJ)": 1.45}, "band_edges_from_the_vacuum_eV": {"r²SCAN+rVV10": {"highest_filled": -4.61, "lowest_empty": -3.51}, "HSE06-D3(BJ)": {"highest_filled": -4.77, "lowest_empty": -3.32}}, "dipole_e_Å": -0.03, "positions_Å": "Sb5 2.02 5.76 25.12; Ge14 2.02 3.45 23.85; Ge17 0.02 6.92 23.85; Ge18 4.02 6.92 23.85"}, {"state": "H₂ in the gas", "formula": "H₂", "bonded_neighbours_Å": {"H1": "H2 0.74"}, "loewdin_charges_e": {"H1": 0.04, "mean of all atoms": 0.04}, "homo_lumo_gap_eV": {"r²SCAN+rVV10": 10.91, "HSE06-D3(BJ)": 11.48}}]}, "run_times": ["r²SCAN+rVV10 relaxation in our DFT code, with the learned potential PET-MAD choosing the steps, 5 runs (126 atoms): 275 to 462 s each on 32 vCPUs (AMD EPYC, Intel Xeon).", "r²SCAN+rVV10 single point in our DFT code, with a search for lower electronic states, 5 runs (126 atoms): 194 to 532 s each on 32 vCPUs (AMD EPYC, AMD EPYC 9755, Intel Xeon).", "r²SCAN+rVV10 relaxation in our DFT code, with the learned potential PET-MAD choosing the steps (125 atoms): 357 s on 16 vCPUs (AMD EPYC 9755).", "r²SCAN+rVV10 single point in our DFT code, with a search for lower electronic states (125 atoms): 279 s on 16 vCPUs (AMD EPYC).", "r²SCAN+rVV10 relaxation of a molecule in our DFT code, with the learned potential PET-MAD choosing the steps (2 atoms): 15 s on 8 vCPUs (AMD EPYC).", "r²SCAN+rVV10 single point of a molecule in our DFT code, with a search for lower electronic states (2 atoms): 18 s on 8 vCPUs (AMD EPYC).", "rev-vdW-DF2 single point in our DFT code, with a search for lower electronic states, 5 runs (126 atoms): 107 to 226 s each on 32 vCPUs (AMD EPYC, AMD EPYC 9755, Intel Xeon).", "RPBE single point in our DFT code, with a search for lower electronic states, 5 runs (126 atoms): 133 to 303 s each on 32 vCPUs (AMD EPYC, AMD EPYC 9755, Intel Xeon).", "HSE06-D3(BJ) single point in our DFT code, with a search for lower electronic states, 5 runs (126 atoms): 688 to 1,303 s each on 60 vCPUs (AMD EPYC, Intel Xeon).", "rev-vdW-DF2 single point in our DFT code, with a search for lower electronic states (125 atoms): 379 s on 16 vCPUs (Intel Xeon 6975P-C).", "RPBE single point in our DFT code, with a search for lower electronic states (125 atoms): 270 s on 16 vCPUs (Intel Xeon).", "HSE06-D3(BJ) single point in our DFT code, with a search for lower electronic states (125 atoms): 1,452 s on 32 vCPUs (Intel Xeon).", "rev-vdW-DF2 single point of a molecule in our DFT code, with a search for lower electronic states (2 atoms): 9 s on 8 vCPUs (AMD EPYC).", "RPBE single point of a molecule in our DFT code, with a search for lower electronic states (2 atoms): 6 s on 8 vCPUs (AMD EPYC).", "HSE06-D3(BJ) single point of a molecule in our DFT code, with a search for lower electronic states (2 atoms): 9 s on 8 vCPUs (AMD EPYC).", "ωB97M-V single point of a molecule in our DFT code, with a search for lower electronic states (2 atoms): 22 s on 8 vCPUs (AMD EPYC)."]}